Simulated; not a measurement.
{"formula": "Ta3NbC4", "space_group": "Cmmm", "property": "surface energy and work function", "of": {"face": "(1 1 0)", "termination": "half a plane of TaNb, with 2 C at 1.30 Å beneath it as cut"}, "method": {"name": "r²SCAN on a slab", "program": "dft", "known_error": "In our r²SCAN tests, work functions were 0.2 eV too low on average and up to 0.7 (37 faces of 16 crystals), and five elements' mean surface energies within 21% of measurement; compounds' are untested."}, "notes": ["The surface stress is rough: in our test on one face of a metal, it went from 0.8 to 1.9 N/m with the mesh and the thickness.", "The cut leaves half of one plane on each side, and a face that ends in a whole plane can have very different values.", "The slab is bare and stoichiometric. A learned potential (PET-OMat) chose its cut and starting positions, from which r²SCAN relaxed it. A reconstruction may have been missed, and no other thickness was tried.", "The values leave out spin–orbit coupling."], "values": {"surface_energy_J_per_m2": 3.57, "work_function_eV": 3.62, "tensile_surface_stress_averaged_over_directions_N_per_m": 0.5, "outer_atoms_move_out_from_slab_middle_A": {"Ta": -0.3, "Nb": -0.29}}, "structure": {"cell": {"a": 6.315, "b": 8.939, "c": 3.159}, "sites": [["Ta", "2a", 0, 0, 0], ["Ta", "4f", 0.25, 0.25, 0.5], ["Nb", "2b", 0.5, 0, 0], ["C", "4h", 0.2469, 0, 0.5], ["C", "4i", 0, 0.2483, 0]], "relaxed_in": "r²SCAN", "starting_structure": "a calculated one from the Alexandria database", "slab": {"atoms": 48, "thickness_A": 15.5, "surface_cell": {"a": 6.32, "b": 6.32, "gamma": 60.0}}}, "ground_state": {"method": "r²SCAN", "program": "dft", "energy_above_hull_meV_per_atom": 9, "magnetic_order": "none"}, "notes_on_the_results": {"notes": ["The cut breaks 28.9 Ta–Nb (3.16 Å), 23.1 Ta–Ta (3.16 Å), 17.4 Nb–C (2.25 Å), 17.4 Ta–C (2.23 Å) and 5.8 Nb–Nb (3.16 Å) bonds per nm², for the two new faces together."]}, "run_times": {"this_property": ["The learned potential PET-OMat, first guess at the structure, which DFT may not use (8 atoms): 8 s on 4 vCPUs (Intel Xeon).", "The learned potential PET-OMat, screening and relaxations of candidate slabs, 3 runs (at most 112 atoms): from 21 s (1 face) to 1.8 min (13 faces) on 16 vCPUs, summing to 3.2 min.", "r²SCAN relaxation in a fixed cell (24 atoms, 72 k-points, cell with vacuum, 7 steps): 83 s on 4 vCPUs (Intel Xeon 6975P-C).", "r²SCAN single point, 3 runs: from 19 s (8 atoms, 2,430 k-points) to 2.1 min (24 atoms, 162 k-points, cell with vacuum) on 4 vCPUs, summing to 4.2 min.", "r²SCAN relaxation in a fixed cell, 2 runs (36 k-points, cell with vacuum): 39 s (40 atoms, 7 steps) and 59 s (48 atoms, 5 steps) on 16 vCPUs (AMD EPYC).", "r²SCAN single point, 3 runs: from 18 s (16 atoms, 1,053 k-points) to 72 s (48 atoms, 81 k-points, cell with vacuum) on 16 vCPUs (AMD EPYC), summing to 2.0 min.", "Together these used 2.2 vCPU-hours.", "These runs were for 3 cuts of its faces together."]}}